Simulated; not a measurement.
{"formula": "HgCd3Te4", "space_group": "P-4m2", "property": "point defect", "of": {"defect": "Cd on Hg's site"}, "method": {"name": "r²SCAN+rVV10 supercell at one k-point, searched from several starting structures in PBEsol, corrected for its size, and set against HSE06's band edges", "program": "VASP 6.6.1, with our DFT code for the band edges and the permittivity, and pydefect 0.10.1 for the correction", "known_error": "This sort of defect wasn't checked systematically, but donors' levels deeper than 0.1 eV were 0.4 eV from measured ones on average, and anion vacancies' 0.6 eV; formation energies were 0.5 eV off for Schottky and Frenkel pairs, nearly all in halides, and a like calculation of neutral oxygen vacancies was 0.8 eV off."}, "notes": ["Charges from +2 to −2 were calculated, in a supercell of 48 atoms whose images lie 10.3 Å apart. There, at one mean-value k-point, away from Γ, VASP relaxed 15 defect structures with PBEsol, and then, with r²SCAN+rVV10, the best at each charge that the defect held. A relaxation stops, often at its first step in the second functional, once it is predicted to gain under 4 meV more in the first or 8 meV in the second, and that gain is counted. One that runs out of steps may have up to 50 meV left. The size correction (after Kumagai and Oba) uses a static permittivity of 12.3 to 13.4 by axis.", "An electron that might trap itself beside it wasn't sought. Only the nearest neighbours are listed, so longer bonds may be left out.", "The remaining notes are on the crystal's structure and ground state.", "The ground state's two gaps alone don't show whether spin–orbit coupling has inverted the bands.", "Without spin–orbit coupling, a narrow gap in r²SCAN+rVV10 of a compound of Sb, Te, Hg or Tl can be too wide as well as too narrow.", "With spin–orbit coupling a gap in r²SCAN+rVV10 is usually too narrow, unless the bands are inverted, so it needn't be nearer the real one than the gap without."], "structure": {"cell": {"a": 4.611, "c": 13.03}, "sites": [["Hg", "1a", 0, 0, 0], ["Cd", "1d", 0, 0, 0.5], ["Cd", "2f", 0.5, 0.5, 0.2501], ["Te", "2g", 0, 0.5, 0.1256], ["Te", "2g", 0, 0.5, 0.625]], "relaxed_in": "r²SCAN+rVV10", "starting_structure": "a calculated one from the Alexandria database"}, "values": {"host_band_gap_eV": 1.11, "stable_charges": [0], "transition_levels": [], "formation_energy_with_fermi_level_at_valence_band_top_eV": {"+2": 0.9, "0": -0.02}, "formation_energy_with_fermi_level_in_mid_gap_eV": -0.02, "growth_for_these_energies": {"favours_the_defect": "most", "chemical_potentials_from_elements_at_0_K_eV": {"Cd": -1.03, "Hg": -0.32}, "in_equilibrium_with": ["solid CdTe from the Materials Project"]}}, "ground_state": {"method": "r²SCAN+rVV10", "program": "our DFT code", "energy_above_hull_meV_per_atom": 3, "magnetic_order": "none"}, "notes_on_the_results": {"notes": ["Aligned by the mean electrostatic potential, HSE06's valence-band top lies 0.22 eV below r²SCAN+rVV10's, and its conduction-band bottom 0.20 eV above r²SCAN+rVV10's, whose gap is 0.70 eV with the supercell's settings. These values leave out spin–orbit coupling, which narrows the ground state's gap by 0.25 eV. Unless it is said below, a deep level stays put while those edges move, so its depth changes by that edge's shift.", "The defect is neutral at every Fermi level, with no level in the gap. No positive state was found to be stable in the gap (though the crossing (+2/0) lies only 0.46 eV inside the valence band).", "At a charge of 0, it has 4 Te at 2.82 Å, where Hg had 4 Te at 2.83 Å.", "These energies put the crystal 3 meV per atom above its competing phases of other formulas, which is within the functional's error, so it is taken as level with them, which narrows the chemical potentials' range or fixes them.", "When neutral it costs about nothing, so it mixes freely with the host."]}, "run_times": {"this_property": ["Our DFT code, r²SCAN single point, 2 runs (8 atoms): 8 s (32 k-points) and 12 s (128 k-points) on 4 vCPUs (AMD EPYC).", "Our DFT code, r²SCAN single point with band energies, 3 runs (8 atoms): from 11 s (100 k-points, bands at 3 k-points) to 29 s (100 k-points, bands at 63 k-points) on 4 vCPUs (AMD EPYC), summing to 52 s.", "Our DFT code, HSE06 single point (8 atoms, 50 k-points): 45 s on 16 vCPUs (AMD EPYC).", "Our DFT code, r²SCAN DFPT Γ-point phonons, permittivity and Born charges with their ground state (8 atoms, 128 k-points, further k-points of its own for the field's response): 83 s on 16 vCPUs (AMD EPYC).", "pydefect, finite-size charge corrections, 14 runs: 2 to 3 s each on 4 vCPUs, summing to 31 s.", "Its runs, timed or not, include those on the perfect crystal, and any on an element, but not those behind its hull of competing phases."]}}